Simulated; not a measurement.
{"formula": "LaBN2", "space_group": "P-1", "property": "Seebeck coefficient against doping and temperature", "of": {"carriers": "electrons"}, "method": {"name": "Boltzmann equation at a constant relaxation time, on r²SCAN's bands with spin–orbit coupling", "program": "The DFT code and BoltzTraP2 26.3.1"}, "notes": ["BoltzTraP2 interpolated the bands from 335 k-points that symmetry leaves distinct, and misses further points near the edges by about 1 meV.", "Each mass is that of one parabolic band with as many electrons and the same conductivity or Seebeck coefficient.", "The values without an axis are for grains of all orientations side by side. In so low a symmetry the axes are the conductivity's principal ones, which are found anew at each doping and temperature.", "While one sign of carrier conducts, the coefficient depends on how the relaxation time changes with energy, and not on its length. The second set of values has scattering in proportion to the density of states, which in doped crystals missed measurements by more, nearly always falling short, and sometimes had the wrong sign.", "The highest power factor is sought among the dopings of 10¹⁷ to 10²¹ per cm³ that give the coefficient the carriers' own sign, and leave the Fermi level within 0.5 eV of the gap.", "Doping only moves the Fermi level in the static crystal's bands, which is crude at 10²¹ per cm³. Phonon drag and polarons are left out, and whether the crystal can be so doped or so heated isn't calculated.", "The remaining notes are on the crystal's structure and ground state.", "The gap in r²SCAN is typically 20 to 30% too narrow, by our tests."], "caution": "Some of these results are doubtful; see the notes after them.", "structure": {"cell": {"a": 6.613, "b": 6.929, "c": 7.817, "alpha": 105.95, "beta": 90.6, "gamma": 115.89}, "sites": [["La", "2i", 0.0332, 0.2826, 0.0782], ["La", "2i", 0.0394, 0.2852, 0.5627], ["La", "2i", 0.4436, 0.1629, 0.7979], ["B", "2i", 0.2342, 0.0809, 0.2744], ["B", "2i", 0.3984, 0.7095, 0.8269], ["B", "2i", 0.3987, 0.7215, 0.5143], ["N", "2i", 0.0125, 0.0169, 0.7516], ["N", "2i", 0.2625, 0.5909, 0.3402], ["N", "2i", 0.2665, 0.5548, 0.9212], ["N", "2i", 0.2723, 0.7149, 0.6709], ["N", "2i", 0.3535, 0.1401, 0.4559], ["N", "2i", 0.356, 0.1314, 0.1218]], "relaxed_in": "r²SCAN", "starting_structure": "a measured one from the Crystallography Open Database"}, "values": {"net_doping_per_cm3": [1e+18, 1e+19, 1e+20, 1e+21], "seebeck_coefficient_microvolt_per_K": {"300 K": [-592, -395, -205, -66], "600 K": [-679, -480, -285, -103], "900 K": [-719, -521, -323, -130]}, "seebeck_coefficient_with_scattering_by_density_of_states_microvolt_per_K": {"300 K": [-543, -346, -159, -16], "600 K": [-622, -423, -228, -53], "900 K": [-668, -470, -273, -87]}, "seebeck_coefficient_by_axis_microvolt_per_K": {"best conducting": {"300 K": [-581, -384, -193, -59], "600 K": [-661, -463, -268, -103], "900 K": [-710, -512, -316, -134]}, "second": {"300 K": [-597, -400, -209, -57], "600 K": [-681, -483, -286, -88], "900 K": [-713, -514, -315, -112]}, "third": {"300 K": [-629, -432, -241, -97], "600 K": [-724, -525, -328, -130], "900 K": [-752, -553, -354, -151]}}, "conductivity_over_relaxation_time_1e18_per_ohm_m_s": {"300 K": [0.018, 0.18, 1.7, 15], "600 K": [0.016, 0.15, 1.5, 13], "900 K": [0.013, 0.13, 1.2, 10]}, "conductivity_over_relaxation_time_by_axis_1e18_per_ohm_m_s": {"best conducting": {"300 K": [0.028, 0.28, 2.7, 20], "600 K": [0.022, 0.22, 2.1, 16], "900 K": [0.016, 0.16, 1.6, 13]}, "second": {"300 K": [0.019, 0.19, 1.9, 17], "600 K": [0.017, 0.17, 1.7, 13], "900 K": [0.014, 0.14, 1.4, 11]}, "third": {"300 K": [0.0059, 0.059, 0.63, 9.2], "600 K": [0.0074, 0.074, 0.76, 8.1], "900 K": [0.0072, 0.072, 0.72, 6.9]}}, "fermi_level_above_the_conduction_band_bottom_eV": {"300 K": [-0.12, -0.06, 0.01, 0.15], "600 K": [-0.29, -0.17, -0.04, 0.12], "900 K": [-0.49, -0.31, -0.12, 0.09]}, "conductivity_mass_in_electron_masses": {"300 K": [1.6, 1.6, 1.6, 1.8], "600 K": [1.8, 1.8, 1.8, 2.2], "900 K": [2.2, 2.2, 2.3, 2.7]}, "seebeck_mass_in_electron_masses": {"300 K": [2.2, 2.2, 2.2, 2.3], "600 K": [2.1, 2.1, 2.1, 1.9], "900 K": [1.9, 1.9, 1.9, 1.7]}, "highest_power_factor_over_relaxation_time_1e10_W_per_m_K2_s": {"300 K": 8.3, "600 K": 17, "900 K": 20}, "doping_at_that_power_factor_per_cm3": {"300 K": 3e+20, "600 K": 4e+20, "900 K": 5e+20}, "seebeck_coefficient_at_that_power_factor_microvolt_per_K": {"300 K": -126, "600 K": -170, "900 K": -184}, "gap_of_these_bands_eV": 2.47}, "ground_state": {"method": "r²SCAN", "program": "dft", "energy_above_hull_meV_per_atom": 0, "magnetic_order": "none"}, "notes_on_the_results": {"notes": ["The bands have a gap of 2.47 eV, against a gap of 2.47 eV without spin–orbit coupling. r²SCAN puts empty f bands too low and filled ones too high, so these results would be unreliable if the narrow f bands of La lay near a band edge, which this calculation doesn't tell.", "Within 0.3 eV of their bottom, the conduction bands have minima at the zone-boundary point k = (0.5, −0.5, 0.5) (one valley) and at Γ (one valley, 0.11 eV higher). Here k is in the reciprocal axes of the conventional cell. Valleys with a barrier of under 15 meV between them count as one.", "The remaining notes are on the crystal's structure and ground state.", "An estimate puts this formula's other structure higher. It rests on a stored DFT result in the DFT code's r²SCAN+rVV10, shifted by a fit to the scale of the DFT code's r²SCAN. Only the shift depends on a structure that a learned potential relaxed."], "on_the_method": {"known_error": "In our only tests with gaps over 1 eV in r²SCAN, on three oxides and TiCoSb, whose gaps reach 2.2 eV, it fell short of all 14 measured coefficients, typically by a third."}}, "run_times": {"this_property": ["r²SCAN+SOC single point with band energies, 3 runs (24 atoms, 48 k-points): from 74 s (bands at 74 k-points) to 1.9 min (bands at 151 k-points) on 16 vCPUs (AMD EPYC), summing to 5.0 min.", "BoltzTraP2, band interpolation and Boltzmann transport (24 atoms, 17 bands, 335 irreducible k-points): 4 s on 4 vCPUs (AMD EPYC).", "BoltzTraP2, band interpolation and search for valleys (24 atoms, 17 bands, 335 irreducible k-points): 3 s on 4 vCPUs (AMD EPYC).", "Together these used 80 vCPU-minutes."]}}